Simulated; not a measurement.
{"formula": "Sc4Ru2CuAl", "space_group": "R-3m", "property": "Mössbauer parameters", "of": {"nucleus": "99Ru"}, "method": {"name": "r²SCAN", "program": "dft", "known_error": "In our tests its isomer shifts missed 11 measured ones by 0.06 mm/s on average, of a range of 1.9."}, "notes": ["The parameters are for atoms at rest. Velocities are for the γ ray of 89.4 keV. The coupling is eQVzz, for the excited level's tabulated quadrupole moment Q of +231 mb (Stone, IAEA, INDC(NDS)-0833, 2021).", "The isomer shift is against Ru metal, from the density at the nucleus by a straight line that is fitted to the measured shifts of 11 sites. Four of those are complex ions, which we calculated in salts of our own choice. We haven't compared this nucleus's calculated couplings with measured ones."], "caution": "Some of these results are doubtful; see the notes after them.", "structure": {"cell": {"a": 4.595, "c": 22.483}, "sites": [["Sc", "6c", 0, 0, 0.1216], ["Sc", "6c", 0, 0, 0.3719], ["Ru", "6c", 0, 0, 0.2477], ["Cu", "3a", 0, 0, 0], ["Al", "3b", 0, 0, 0.5]], "relaxed_in": "r²SCAN", "starting_structure": "a calculated one from the Alexandria database"}, "values": {"sites": {"Ru": {"isomer_shift_mm_per_s": 0.09, "quadrupole_coupling_mm_per_s": 0.02}}}, "ground_state": {"method": "r²SCAN", "program": "dft", "energy_above_hull_meV_per_atom": 44, "magnetic_order": "none"}, "notes_on_the_results": {"notes": ["At Ru, a coarser mesh of k-points changes the quadrupole coupling by 0.01 mm/s.", "So its gradient, in 10²¹ V/m², isn't given as a value: Vzz = +0.22 along c (towards a neighbouring Sc) and η = 0.", "By Löwdin's projections, Ru's d orbitals hold 7.57 electrons, and dxy + dx²−y² − (dxz + dyz)/2 − dz² is 0.00, with z along the axis of Vzz. These counts move charge from anions to cations, so they compare only between sites with like neighbours, and to about 0.03 electron. A positive imbalance makes Vzz more positive, but uneven p orbitals, which aren't counted, often outweigh it."]}, "run_times": {"this_property": ["r²SCAN single point with electric field gradients (8 atoms, 2,916 k-points): 16 s on 16 vCPUs (AMD EPYC).", "r²SCAN single point with electric field gradients (8 atoms, 1,372 k-points): 26 s on 4 vCPUs (AMD EPYC).", "r²SCAN single point (8 atoms, 864 k-points): 21 s on 4 vCPUs (AMD EPYC).", "Together these used 7.4 vCPU-minutes."]}}